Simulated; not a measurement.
{"formula": "SnTe", "space_group": "Pnma", "property": "point defect", "of": {"defect": "Sb on Te's site"}, "method": {"name": "HSE06 supercell at one k-point, with the atoms held where r²SCAN+rVV10 left them after a search in PBEsol, and corrected for its size", "program": "VASP 6.6.1, with our DFT code for the band gap and the permittivities, and pydefect 0.10.1 for the correction", "known_error": "Only two deep acceptors' levels were checked, which were 0.06 and 0.13 eV deeper than measured."}, "notes": ["Charges from +1 to −1 were calculated, in a supercell of 48 atoms whose images lie 9.5 Å apart. There, at one mean-value k-point, away from Γ, VASP relaxed ten defect structures with PBEsol, and then, with r²SCAN+rVV10, the best at each charge that the defect held. A relaxation stops, often at its first step in the second functional, once it is predicted to gain under 4 meV more in the first or 8 meV in the second, and that gain is counted. One that runs out of steps may have up to 50 meV left. The size correction (after Kumagai and Oba) uses a static permittivity of 26 to 54 by axis.", "Only the nearest neighbours are listed, so longer bonds may be left out.", "A shallow level's depth isn't the hybrid's own, since the model takes its mass and permittivity from the study in r²SCAN."], "caution": "The crystal's structure or ground state is in some doubt; see the notes after the results.", "structure": {"cell": {"a": 12.256, "b": 4.429, "c": 4.748}, "sites": [["Sn", "4c", 0.12, 0.25, 0.0922], ["Te", "4c", 0.358, 0.25, 0.0112]], "relaxed_in": "r²SCAN+rVV10", "starting_structure": "a calculated one from the Open Quantum Materials Database"}, "values": {"host_band_gap_eV": 0.47, "stable_charges": [0, -1], "transition_levels": [{"charges": "0/-1", "above_valence_band_eV": 0.0, "below_conduction_band_eV": 0.47, "kind": "shallow acceptor"}]}, "ground_state": {"method": "r²SCAN+rVV10", "program": "our DFT code", "energy_above_hull_meV_per_atom": 13, "magnetic_order": "none"}, "notes_on_the_results": {"notes": ["VASP then ran HSE06 on two of the defect's structures and on the perfect cell, with the atoms held. Those are the states that were stable in r²SCAN or might become so, and the hybrid hasn't tested any other charge. The valence-band top is the perfect cell's highest level, moved by r²SCAN's step from its k-point to the true top, and the gap of 0.5 eV is HSE06's by our DFT code. These values leave out spin–orbit coupling, which narrows the ground state's gap by 0.08 eV.", "As the Fermi level rises through the gap, the defect's charge goes from 0 to −1. (0/−1) is shallow: no deeper state of its hole was found, and a hydrogen-like model with a calculated band mass of 0.25 free-electron masses binds it by under 0.01 eV. No positive state was found to be stable in the gap.", "Counting from the valence-band top, the study from r²SCAN+rVV10's energies, in the same gap, has (0/−1) shallow, under 0.01 eV from the valence-band top by a hydrogen-like model.", "At a charge of −1, it has 6 Sn at 2.91 to 3.48 Å, where Te had 5 Sn at 2.94 to 3.55 Å.", "The remaining notes are on the crystal's structure and ground state.", "The crystal lies 13 meV per atom above another structure of this formula, a measured one (COD 4031692) in space group Fm-3m.", "In r²SCAN+rVV10, a gap as narrow as this crystal's is often half the real one, or less."]}, "run_times": {"this_property": ["Our DFT code, r²SCAN single point, 2 runs (8 atoms): 8 s (40 k-points) and 15 s (168 k-points) on 4 vCPUs (AMD EPYC).", "Our DFT code, r²SCAN single point with band energies (8 atoms, 100 k-points, bands at 121 k-points): 8 s on 16 vCPUs (AMD EPYC).", "Our DFT code, r²SCAN single point with band energies, 4 runs (8 atoms): from 10 s (72 k-points, bands at 4 k-points) to 14 s (100 k-points, bands at 10 k-points) on 4 vCPUs, summing to 48 s.", "Our DFT code, HSE06 single point with band energies (8 atoms, 72 k-points, bands at 8 k-points): 3.0 min on 16 vCPUs (AMD EPYC).", "Our DFT code, r²SCAN DFPT Γ-point phonons, permittivity and Born charges with their ground state (8 atoms, 168 k-points, further k-points of its own for the field's response): 1.7 min on 16 vCPUs (AMD EPYC).", "pydefect, finite-size charge corrections, 11 runs: 2 to 3 s each on 4 vCPUs, summing to 23 s.", "Its runs, timed or not, include those on the perfect crystal, and the semilocal search for the defect's structures."]}}